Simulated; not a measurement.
{"material": "amorphous Nd₀.₇Al₀.₃O₁.₀₉N₀.₂₇ on InGaSb₂", "family": "amorphous insulators on silicon, germanium and other cubic channels", "design": {"channel": "InGaSb2", "host": "Nd", "guest": "Al", "share": 0.3, "nitrogen": 0.2}, "what": "one periodic stack of amorphous Nd₀.₇Al₀.₃O₁.₀₉N₀.₂₇ and InGaSb₂(001), with two interfaces", "formula": "Al21Ga24In24Nd49N22O84Sb40", "method": "A stack is periodic, with two abrupt interfaces on InGaSb₂(001), and has no native oxide, interlayer, hydrogen or fixed charge. Both of the channel's faces end in Ga and In. The insulator has just enough extra anions to take the electrons of the faces' cut bonds. The channel is an unstrained, ordered cell of eight atoms, and not a random alloy. The insulator was melted and quenched between the faces by the learned potential PET-MAD, with every mass set to 25 u, under restraints that keep the channel whole, its back bonds free of anions, the anions apart and the film unpolarised. Then r²SCAN relaxed it for up to about eight steps at one k-point, with the channel's inner planes held, and lined up the two sides by the potentials at their atoms. The insulator's edges are medians over 6 cells of the glass alone, which PET-MAD quenched and r²SCAN relaxed. They are from PBE0 with 1/ε∞ of exact exchange, in one snapshot of PET-MAD's zero-point and 300 K vibrations. The channel's edges are HSE06's at r²SCAN's lattice, with the valence edge raised as spin–orbit coupling raises r²SCAN's. The code is our DFT code, but for the channel's lattice and spin–orbit shift and the glass's ε∞, which are VASP's.", "check_against_measurements": {"summary": "This method failed its check, against internal photoemission from one group on 12 channels and photoemission from seven groups on silicon. Between channels, a change in the insulator's conduction edge over the channel's valence edge was 0.68 eV off (root mean square), where 0.5 was allowed and predicting no change gives 0.70. A change of insulator was 0.69 eV off for electrons, against 0.64, and 0.87 for holes, against 0.92. Without silica, both were about twice as far off as predicting no change. Against internal photoemission, the conduction edges of insulators other than silica lay 0.5 eV too low on silicon, on average, and 0.5 eV too high on germanium. Barriers for holes were 0.7 eV too high on average, and Al₂O₃'s and HfO₂'s on silicon 0.9 to 2.3 eV too high. Nine of the alloy channels weren't compared, SiGe among them. The channel's gap, which the barrier for electrons subtracts, is unchecked, as are the density, the permittivity and the bonds.", "properties": {}}, "known_limit": "Where our DFT code holds a lanthanide's 4f shell in the core, it uses pslibrary's PAW files with an added f projector. That projector was set by agreement with VASP, so a repeat in VASP isn't wholly independent.", "caveats": ["The potential feels no long-range field, and it sets where the ions near the interface end up, and so the interface's dipole. Melting eight pairs again in r²SCAN moved their mean barriers by up to 0.7 eV, and the standard errors leave that out.", "A stack has a gap if r²SCAN gives it over 0.3 eV at its one k-point. The others are averaged in, and the mean is unsound if they are the majority.", "The learned potential treated Nd as La. DFT has Nd with its 4f shell in the core, so the edges leave out any 4f levels.", "By our own rule, a cell is partly crystallised if its cations' strongest Bragg peak is over half a perfect crystal's. Glassy ones have 0.15 to 0.4 of it, and some lie between.", "The hybrid's gaps of these glasses can miss those of real films by about 2 eV either way. Silica's is 9.9 eV against a measured 8.9 (Afanas'ev and Stesmans, 2000)."], "caution": "Some of these results are doubtful; see the notes after them.", "this_stack": {"electron_barrier_ev": 2.468, "hole_barrier_ev": 1.375, "r2scan_gap_at_one_k_point_ev": 0.827}, "mean_of_all_stacks": {"electron_barrier_ev": 2.361, "hole_barrier_ev": 1.483, "percent_with_a_gap": 70.0}, "partly_crystallised": false, "strongest_bragg_peak_of_the_cations": 0.218, "mean_atom_of_the_channel_faces": {"bonds_to_insulator_anions": 1.938, "bonds_to_insulator_cations": 0.062, "bonds_along_the_face": 0.0, "share_with_under_four_bonds": 0.188}, "largest_force_left_ev_angstrom": 0.065, "quench_ps": 13.8, "structure_from_learned_potential": {"lattice_angstrom": [[12.697, 0.0, 0.0], [0.0, 12.697, 0.0], [0.0, 0.0, 35.177]], "sites_fractional": [["Ga", 0.0033, 0.966, 0.4546], ["In", 0.3046, 0.3141, 0.4495], ["Ga", 0.9808, 0.4522, 0.465], ["In", 0.2486, 0.76, 0.4456], ["Ga", 0.4739, 0.9264, 0.4519], ["In", 0.7729, 0.2917, 0.4492], ["Ga", 0.481, 0.5174, 0.4538], ["In", 0.8121, 0.7859, 0.4339], ["Sb", 0.1121, 0.3702, 0.4116], ["Sb", 0.3988, 0.1263, 0.4145], ["Sb", 0.1169, 0.8787, 0.4005], ["Sb", 0.378, 0.6295, 0.4031], ["Sb", 0.6085, 0.3883, 0.4097], ["Sb", 0.8927, 0.1306, 0.4108], ["Sb", 0.6186, 0.8643, 0.4012], ["Sb", 0.9072, 0.6072, 0.4081], ["Ga", 0.0001, 0.2466, 0.3614], ["In", 0.2597, 0.0131, 0.3627], ["Ga", 0.0001, 0.7468, 0.3599], ["In", 0.2438, 0.4969, 0.3616], ["Ga", 0.5045, 0.2538, 0.363], ["In", 0.7573, 0.0116, 0.362], ["Ga", 0.4968, 0.7439, 0.3578], ["In", 0.7504, 0.5025, 0.3628], ["Sb", 0.1164, 0.125, 0.3158], ["Sb", 0.3836, 0.375, 0.3158], ["Sb", 0.1164, 0.625, 0.3158], ["Sb", 0.3836, 0.875, 0.3158], ["Sb", 0.6164, 0.125, 0.3158], ["Sb", 0.8836, 0.375, 0.3158], ["Sb", 0.6164, 0.625, 0.3158], ["Sb", 0.8836, 0.875, 0.3158], ["Ga", 0.0, 0.0, 0.2707], ["In", 0.25, 0.25, 0.2707], ["Ga", 0.0, 0.5, 0.2707], ["In", 0.25, 0.75, 0.2707], ["Ga", 0.5, 0.0, 0.2707], ["In", 0.75, 0.25, 0.2707], ["Ga", 0.5, 0.5, 0.2707], ["In", 0.75, 0.75, 0.2707], ["Sb", 0.1164, 0.375, 0.2256], ["Sb", 0.3836, 0.125, 0.2256], ["Sb", 0.1164, 0.875, 0.2256], ["Sb", 0.3836, 0.625, 0.2256], ["Sb", 0.6164, 0.375, 0.2256], ["Sb", 0.8836, 0.125, 0.2256], ["Sb", 0.6164, 0.875, 0.2256], ["Sb", 0.8836, 0.625, 0.2256], ["Ga", 0.0, 0.25, 0.1805], ["In", 0.25, 0.0, 0.1805], ["Ga", 0.0, 0.75, 0.1805], ["In", 0.25, 0.5, 0.1805], ["Ga", 0.5, 0.25, 0.1805], ["In", 0.75, 0.0, 0.1805], ["Ga", 0.5, 0.75, 0.1805], ["In", 0.75, 0.5, 0.1805], ["Sb", 0.1164, 0.125, 0.1354], ["Sb", 0.3836, 0.375, 0.1354], ["Sb", 0.1164, 0.625, 0.1354], ["Sb", 0.3836, 0.875, 0.1354], ["Sb", 0.6164, 0.125, 0.1354], ["Sb", 0.8836, 0.375, 0.1354], ["Sb", 0.6164, 0.625, 0.1354], ["Sb", 0.8836, 0.875, 0.1354], ["Ga", 0.0022, 0.0003, 0.0893], ["In", 0.25, 0.2501, 0.0899], ["Ga", 0.0047, 0.4922, 0.0913], ["In", 0.2498, 0.7526, 0.0893], ["Ga", 0.5005, 0.9955, 0.0911], ["In", 0.7544, 0.2491, 0.0895], ["Ga", 0.5048, 0.4924, 0.0918], ["In", 0.7543, 0.7472, 0.0901], ["Sb", 0.1112, 0.3659, 0.0422], ["Sb", 0.3944, 0.1296, 0.0463], ["Sb", 0.1161, 0.8735, 0.0399], ["Sb", 0.383, 0.6126, 0.0482], ["Sb", 0.6165, 0.3707, 0.0443], ["Sb", 0.8952, 0.1327, 0.0431], ["Sb", 0.6082, 0.8613, 0.0453], ["Sb", 0.886, 0.6102, 0.0461], ["Ga", 0.0188, 0.2407, 0.9882], ["In", 0.238, 0.037, 0.0012], ["Ga", 0.0232, 0.6839, 0.9961], ["In", 0.2491, 0.4925, 0.0019], ["Ga", 0.5449, 0.2071, 0.9972], ["In", 0.7344, 0.0134, 0.0109], ["Ga", 0.5081, 0.7121, 0.0006], ["In", 0.7322, 0.5103, 0.9969], ["O", 0.8352, 0.6051, 0.531], ["Nd", 0.4834, 0.8171, 0.8221], ["Nd", 0.8567, 0.4506, 0.9172], ["Al", 0.9897, 0.1252, 0.6937], ["O", 0.7207, 0.5581, 0.6293], ["O", 0.5, 0.9431, 0.8801], ["N", 0.8566, 0.3977, 0.4846], ["Nd", 0.2939, 0.5622, 0.5367], ["O", 0.1639, 0.2943, 0.8992], ["N", 0.871, 0.4413, 0.6789], ["Nd", 0.3317, 0.1632, 0.6792], ["Nd", 0.1511, 0.0555, 0.6172], ["N", 0.3832, 0.7851, 0.6644], ["Al", 0.6481, 0.0354, 0.5844], ["N", 0.5594, 0.3681, 0.6244], ["O", 0.0919, 0.0366, 0.4892], ["O", 0.8936, 0.7008, 0.6473], ["O", 0.0019, 0.537, 0.8799], ["Nd", 0.2415, 0.7676, 0.9521], ["N", 0.617, 0.1794, 0.5835], ["Al", 0.7991, 0.4727, 0.5257], ["Al", 0.3779, 0.0142, 0.7776], ["O", 0.0325, 0.8785, 0.8455], ["O", 0.6179, 0.6636, 0.5637], ["O", 0.6113, 0.4867, 0.8185], ["N", 0.8934, 0.8794, 0.4728], ["Nd", 0.2481, 0.4204, 0.6264], ["O", 0.679, 0.3131, 0.7435], ["Nd", 0.0061, 0.4982, 0.8132], ["O", 0.8851, 0.1467, 0.8252], ["Nd", 0.2309, 0.8985, 0.6936], ["N", 0.3926, 0.3979, 0.781], ["Nd", 0.5132, 0.9371, 0.6526], ["Al", 0.7909, 0.1136, 0.646], ["O", 0.1167, 0.1348, 0.9738], ["Nd", 0.7533, 0.1854, 0.93], ["Nd", 0.9975, 0.2248, 0.8775], ["Nd", 0.0609, 0.6284, 0.6259], ["Nd", 0.5099, 0.4513, 0.9536], ["Al", 0.5749, 0.5574, 0.5346], ["O", 0.3313, 0.0231, 0.7291], ["Nd", 0.8734, 0.9789, 0.856], ["O", 0.6071, 0.7537, 0.7776], ["O", 0.425, 0.7893, 0.9672], ["Al", 0.3665, 0.261, 0.7648], ["O", 0.8917, 0.9561, 0.7865], ["Nd", 0.0049, 0.6925, 0.5096], ["N", 0.2002, 0.7126, 0.5011], ["O", 0.6242, 0.9493, 0.7097], ["O", 0.8731, 0.052, 0.6795], ["O", 0.1198, 0.8582, 0.6261], ["Nd", 0.2939, 0.7918, 0.6061], ["N", 0.0629, 0.4274, 0.6205], ["O", 0.2027, 0.6758, 0.9015], ["O", 0.5689, 0.9439, 0.4913], ["N", 0.9971, 0.7276, 0.5714], ["O", 0.6896, 0.6493, 0.8609], ["N", 0.3099, 0.9108, 0.8082], ["Nd", 0.4622, 0.3826, 0.845], ["O", 0.9201, 0.0771, 0.9113], ["Nd", 0.5322, 0.4252, 0.7336], ["O", 0.5306, 0.6058, 0.4911], ["Nd", 0.2266, 0.2732, 0.8351], ["O", 0.9597, 0.5958, 0.7503], ["O", 0.829, 0.5871, 0.9556], ["O", 0.1422, 0.883, 0.7531], ["O", 0.7092, 0.2179, 0.6624], ["O", 0.3753, 0.2302, 0.8775], ["O", 0.8498, 0.3973, 0.5661], ["O", 0.3808, 0.7403, 0.548], ["O", 0.1695, 0.5026, 0.7583], ["Nd", 0.4964, 0.9577, 0.953], ["Al", 0.0458, 0.0897, 0.5334], ["Nd", 0.6114, 0.1411, 0.724], ["Nd", 0.8614, 0.3238, 0.7307], ["N", 0.7049, 0.8786, 0.842], ["O", 0.27, 0.2254, 0.6152], ["O", 0.5154, 0.99, 0.7873], ["O", 0.858, 0.1326, 0.6033], ["Nd", 0.0266, 0.7302, 0.8859], ["Al", 0.0108, 0.8589, 0.5923], ["Nd", 0.5155, 0.3182, 0.556], ["O", 0.4787, 0.5633, 0.6888], ["O", 0.5077, 0.1335, 0.6604], ["Al", 0.2006, 0.3901, 0.7286], ["O", 0.3279, 0.0356, 0.9501], ["O", 0.8463, 0.4295, 0.7913], ["N", 0.6296, 0.102, 0.976], ["O", 0.0548, 0.3386, 0.8265], ["Al", 0.6421, 0.9356, 0.8842], ["Nd", 0.7668, 0.3875, 0.6276], ["O", 0.9443, 0.2944, 0.9477], ["N", 0.351, 0.8803, 0.4756], ["O", 0.6863, 0.0692, 0.8857], ["N", 0.0129, 0.9919, 0.5693], ["Nd", 0.797, 0.8742, 0.6726], ["O", 0.3809, 0.4325, 0.479], ["O", 0.1377, 0.8908, 0.9196], ["Nd", 0.1854, 0.4898, 0.9068], ["Al", 0.574, 0.5789, 0.8561], ["Nd", 0.539, 0.5576, 0.6254], ["Nd", 0.7756, 0.7649, 0.9545], ["Nd", 0.3043, 0.5791, 0.8028], ["O", 0.1662, 0.1505, 0.5509], ["O", 0.155, 0.7107, 0.8045], ["Nd", 0.4892, 0.1073, 0.8465], ["N", 0.3147, 0.4321, 0.952], ["O", 0.3695, 0.2028, 0.5358], ["O", 0.0551, 0.5038, 0.5069], ["Al", 0.8704, 0.0038, 0.5809], ["O", 0.7115, 0.1847, 0.489], ["O", 0.459, 0.6402, 0.8386], ["O", 0.4663, 0.5036, 0.5609], ["O", 0.9895, 0.7652, 0.9551], ["Nd", 0.5455, 0.7275, 0.716], ["O", 0.6462, 0.8727, 0.9288], ["Al", 0.24, 0.8062, 0.7804], ["Nd", 0.9998, 0.9672, 0.9571], ["O", 0.9647, 0.201, 0.5314], ["O", 0.6604, 0.4463, 0.5318], ["O", 0.8165, 0.3009, 0.8794], ["Nd", 0.9836, 0.7909, 0.7769], ["Nd", 0.5422, 0.8163, 0.5376], ["O", 0.5826, 0.2517, 0.8347], ["Nd", 0.143, 0.09, 0.7604], ["O", 0.2712, 0.4557, 0.8519], ["O", 0.8741, 0.8842, 0.6084], ["O", 0.837, 0.9259, 0.9761], ["Al", 0.5862, 0.2236, 0.6331], ["N", 0.3388, 0.7211, 0.7543], ["Nd", 0.8099, 0.6122, 0.6932], ["Al", 0.9994, 0.3799, 0.664], ["Nd", 0.737, 0.5918, 0.7897], ["Nd", 0.3058, 0.6266, 0.6973], ["O", 0.6507, 0.762, 0.6626], ["O", 0.4539, 0.2423, 0.7259], ["O", 0.5459, 0.9364, 0.5855], ["O", 0.2849, 0.4253, 0.6916], ["O", 0.659, 0.5724, 0.7316], ["Al", 0.7736, 0.7563, 0.8553], ["O", 0.8519, 0.7961, 0.8944], ["O", 0.2317, 0.2621, 0.744], ["O", 0.746, 0.1101, 0.7678], ["Al", 0.0673, 0.548, 0.7255], ["N", 0.3515, 0.1491, 0.7978], ["O", 0.1178, 0.6326, 0.6912], ["O", 0.8219, 0.7882, 0.7331], ["Al", 0.2911, 0.814, 0.5186], ["O", 0.6986, 0.0113, 0.6326], ["O", 0.2309, 0.3753, 0.5583], ["N", 0.9737, 0.1559, 0.7453], ["O", 0.2648, 0.9226, 0.549], ["N", 0.7546, 0.0075, 0.5489], ["Al", 0.8828, 0.0939, 0.7778], ["O", 0.6077, 0.6237, 0.979], ["O", 0.1242, 0.1134, 0.8388], ["O", 0.4818, 0.2702, 0.9557], ["Nd", 0.3024, 0.2353, 0.9384], ["Nd", 0.0336, 0.3677, 0.5539], ["O", 0.3151, 0.9994, 0.6439], ["O", 0.0687, 0.4101, 0.7085], ["Nd", 0.2841, 0.0539, 0.5057], ["Nd", 0.7382, 0.0059, 0.4836], ["O", 0.871, 0.7039, 0.8227], ["O", 0.146, 0.6182, 0.9804], ["N", 0.1254, 0.0714, 0.6863], ["Nd", 0.7066, 0.9103, 0.7716], ["N", 0.2494, 0.6025, 0.6041], ["Nd", 0.8005, 0.6974, 0.5889], ["Nd", 0.7864, 0.2192, 0.5462], ["O", 0.5349, 0.4938, 0.8926], ["Nd", 0.7471, 0.2818, 0.8177], ["Al", 0.2649, 0.2411, 0.5649], ["O", 0.7074, 0.392, 0.9516], ["Nd", 0.1899, 0.9596, 0.8598], ["O", 0.9626, 0.2469, 0.6703]]}, "structure_after_r2scan": {"lattice_angstrom": [[12.697, 0.0, 0.0], [0.0, 12.697, 0.0], [0.0, 0.0, 35.177]], "sites_fractional": [["Ga", 0.0037, 0.9667, 0.4571], ["In", 0.3107, 0.3079, 0.4507], ["Ga", 0.9797, 0.4526, 0.4661], ["In", 0.25, 0.7562, 0.4486], ["Ga", 0.4738, 0.9228, 0.4547], ["In", 0.7767, 0.2868, 0.4501], ["Ga", 0.481, 0.5135, 0.4545], ["In", 0.8113, 0.7844, 0.4369], ["Sb", 0.1154, 0.3656, 0.4142], ["Sb", 0.4019, 0.1241, 0.4147], ["Sb", 0.1175, 0.876, 0.403], ["Sb", 0.3786, 0.6285, 0.4039], ["Sb", 0.6108, 0.3844, 0.4106], ["Sb", 0.8946, 0.1286, 0.411], ["Sb", 0.6171, 0.8614, 0.4029], ["Sb", 0.9068, 0.6092, 0.408], ["Ga", 0.0018, 0.2461, 0.362], ["In", 0.2579, 0.0121, 0.364], ["Ga", 0.0009, 0.7483, 0.3602], ["In", 0.2423, 0.4954, 0.3629], ["Ga", 0.5056, 0.2542, 0.363], ["In", 0.755, 0.01, 0.3631], ["Ga", 0.497, 0.7437, 0.358], ["In", 0.7494, 0.5022, 0.3635], ["Sb", 0.1164, 0.125, 0.3158], ["Sb", 0.3836, 0.375, 0.3158], ["Sb", 0.1164, 0.625, 0.3158], ["Sb", 0.3836, 0.875, 0.3158], ["Sb", 0.6164, 0.125, 0.3158], ["Sb", 0.8836, 0.375, 0.3158], ["Sb", 0.6164, 0.625, 0.3158], ["Sb", 0.8836, 0.875, 0.3158], ["Ga", 0.0, 0.0, 0.2707], ["In", 0.25, 0.25, 0.2707], ["Ga", 0.0, 0.5, 0.2707], ["In", 0.25, 0.75, 0.2707], ["Ga", 0.5, 0.0, 0.2707], ["In", 0.75, 0.25, 0.2707], ["Ga", 0.5, 0.5, 0.2707], ["In", 0.75, 0.75, 0.2707], ["Sb", 0.1164, 0.375, 0.2256], ["Sb", 0.3836, 0.125, 0.2256], ["Sb", 0.1164, 0.875, 0.2256], ["Sb", 0.3836, 0.625, 0.2256], ["Sb", 0.6164, 0.375, 0.2256], ["Sb", 0.8836, 0.125, 0.2256], ["Sb", 0.6164, 0.875, 0.2256], ["Sb", 0.8836, 0.625, 0.2256], ["Ga", 0.0, 0.25, 0.1805], ["In", 0.25, 0.0, 0.1805], ["Ga", 0.0, 0.75, 0.1805], ["In", 0.25, 0.5, 0.1805], ["Ga", 0.5, 0.25, 0.1805], ["In", 0.75, 0.0, 0.1805], ["Ga", 0.5, 0.75, 0.1805], ["In", 0.75, 0.5, 0.1805], ["Sb", 0.1164, 0.125, 0.1354], ["Sb", 0.3836, 0.375, 0.1354], ["Sb", 0.1164, 0.625, 0.1354], ["Sb", 0.3836, 0.875, 0.1354], ["Sb", 0.6164, 0.125, 0.1354], ["Sb", 0.8836, 0.375, 0.1354], ["Sb", 0.6164, 0.625, 0.1354], ["Sb", 0.8836, 0.875, 0.1354], ["Ga", 0.9991, 0.0017, 0.0877], ["In", 0.2472, 0.254, 0.0886], ["Ga", 0.9994, 0.4966, 0.0889], ["In", 0.2473, 0.7547, 0.0885], ["Ga", 0.4968, 0.9978, 0.0897], ["In", 0.7494, 0.2549, 0.0892], ["Ga", 0.5025, 0.494, 0.0903], ["In", 0.7535, 0.748, 0.0887], ["Sb", 0.1073, 0.3692, 0.0399], ["Sb", 0.3926, 0.1341, 0.0451], ["Sb", 0.1157, 0.8775, 0.0386], ["Sb", 0.3773, 0.6141, 0.0477], ["Sb", 0.6142, 0.3737, 0.0423], ["Sb", 0.8838, 0.1316, 0.0433], ["Sb", 0.6048, 0.8628, 0.044], ["Sb", 0.8813, 0.6151, 0.0421], ["Ga", 0.0058, 0.2357, 0.989], ["In", 0.2341, 0.0437, 0.9988], ["Ga", 0.0217, 0.7072, 0.9956], ["In", 0.2431, 0.5014, 0.9983], ["Ga", 0.5409, 0.2131, 0.9932], ["In", 0.7265, 0.0144, 0.006], ["Ga", 0.4937, 0.7204, 0.9983], ["In", 0.718, 0.5221, 0.9929], ["O", 0.8353, 0.5995, 0.5331], ["Nd", 0.4738, 0.826, 0.8173], ["Nd", 0.8521, 0.4423, 0.9189], ["Al", 0.9828, 0.1257, 0.6915], ["O", 0.7117, 0.5603, 0.629], ["O", 0.491, 0.9536, 0.8782], ["N", 0.8551, 0.3977, 0.4852], ["Nd", 0.2903, 0.563, 0.542], ["O", 0.1524, 0.296, 0.898], ["N", 0.8563, 0.4388, 0.6787], ["Nd", 0.3277, 0.1629, 0.6783], ["Nd", 0.1543, 0.0495, 0.6173], ["N", 0.3795, 0.7855, 0.665], ["Al", 0.645, 0.038, 0.584], ["N", 0.5554, 0.3675, 0.623], ["O", 0.0932, 0.0381, 0.4915], ["O", 0.886, 0.7024, 0.6478], ["O", 0.9866, 0.5328, 0.877], ["Nd", 0.2298, 0.7657, 0.9457], ["N", 0.6178, 0.1833, 0.5829], ["Al", 0.7939, 0.4693, 0.5264], ["Al", 0.3657, 0.0199, 0.7762], ["O", 0.0146, 0.8745, 0.844], ["O", 0.6184, 0.6687, 0.5623], ["O", 0.5807, 0.4977, 0.807], ["N", 0.8931, 0.8798, 0.4754], ["Nd", 0.2293, 0.4202, 0.6273], ["O", 0.6687, 0.3173, 0.743], ["Nd", 0.9926, 0.492, 0.8109], ["O", 0.8782, 0.1445, 0.8237], ["Nd", 0.2304, 0.8991, 0.6938], ["N", 0.3726, 0.402, 0.7787], ["Nd", 0.5121, 0.94, 0.6524], ["Al", 0.7851, 0.1143, 0.6462], ["O", 0.0998, 0.1272, 0.9744], ["Nd", 0.7531, 0.1766, 0.9246], ["Nd", 0.9904, 0.2235, 0.8744], ["Nd", 0.0547, 0.6307, 0.628], ["Nd", 0.5043, 0.4622, 0.9453], ["Al", 0.572, 0.5606, 0.5347], ["O", 0.3222, 0.0261, 0.7276], ["Nd", 0.8599, 0.9768, 0.8522], ["O", 0.59, 0.7694, 0.7723], ["O", 0.4105, 0.8008, 0.9654], ["Al", 0.3533, 0.2652, 0.7619], ["O", 0.8801, 0.9564, 0.7846], ["Nd", 0.0034, 0.6885, 0.5126], ["N", 0.1979, 0.7104, 0.5042], ["O", 0.6206, 0.9636, 0.7084], ["O", 0.8672, 0.0493, 0.6787], ["O", 0.1199, 0.8549, 0.6269], ["Nd", 0.2899, 0.7906, 0.6078], ["N", 0.0486, 0.4346, 0.6204], ["O", 0.1808, 0.6723, 0.8966], ["O", 0.5747, 0.9317, 0.4923], ["N", 0.9935, 0.7251, 0.5735], ["O", 0.671, 0.6508, 0.8501], ["N", 0.3, 0.9115, 0.8051], ["Nd", 0.4505, 0.3834, 0.84], ["O", 0.911, 0.0744, 0.9077], ["Nd", 0.5265, 0.4337, 0.7384], ["O", 0.5291, 0.6049, 0.4906], ["Nd", 0.2168, 0.272, 0.8342], ["O", 0.9427, 0.5964, 0.7488], ["O", 0.8162, 0.5941, 0.9513], ["O", 0.129, 0.8853, 0.7515], ["O", 0.7034, 0.2195, 0.6627], ["O", 0.3696, 0.2381, 0.8746], ["O", 0.8399, 0.3894, 0.5665], ["O", 0.377, 0.7384, 0.5508], ["O", 0.148, 0.4976, 0.7607], ["Nd", 0.4865, 0.9627, 0.9474], ["Al", 0.0465, 0.0906, 0.5361], ["Nd", 0.6019, 0.1501, 0.7219], ["Nd", 0.8472, 0.3193, 0.7282], ["N", 0.6925, 0.8809, 0.8381], ["O", 0.2648, 0.2287, 0.6172], ["O", 0.5038, 0.0028, 0.7863], ["O", 0.8536, 0.1317, 0.6037], ["Nd", 0.0086, 0.7213, 0.881], ["Al", 0.0085, 0.8573, 0.5934], ["Nd", 0.5144, 0.3213, 0.5562], ["O", 0.4712, 0.5585, 0.689], ["O", 0.5027, 0.1347, 0.6595], ["Al", 0.1861, 0.3918, 0.7278], ["O", 0.3303, 0.0628, 0.9506], ["O", 0.8322, 0.4251, 0.7907], ["N", 0.6214, 0.1049, 0.9711], ["O", 0.0466, 0.3357, 0.8253], ["Al", 0.6326, 0.9396, 0.8804], ["Nd", 0.7554, 0.3882, 0.6268], ["O", 0.9316, 0.29, 0.948], ["N", 0.3506, 0.8809, 0.4793], ["O", 0.6827, 0.0709, 0.8804], ["N", 0.0115, 0.9905, 0.571], ["Nd", 0.7888, 0.8753, 0.6711], ["O", 0.3849, 0.4258, 0.48], ["O", 0.1469, 0.9051, 0.918], ["Nd", 0.1759, 0.4869, 0.9015], ["Al", 0.5512, 0.5864, 0.8465], ["Nd", 0.5319, 0.5508, 0.6257], ["Nd", 0.775, 0.7743, 0.9493], ["Nd", 0.2876, 0.582, 0.7998], ["O", 0.1689, 0.145, 0.5537], ["O", 0.14, 0.7118, 0.8025], ["Nd", 0.4769, 0.1136, 0.8427], ["N", 0.3066, 0.4455, 0.9476], ["O", 0.367, 0.2066, 0.5372], ["O", 0.051, 0.5047, 0.5086], ["Al", 0.869, 0.0027, 0.5824], ["O", 0.7195, 0.1775, 0.4891], ["O", 0.4366, 0.6541, 0.834], ["O", 0.4632, 0.5085, 0.5616], ["O", 0.9882, 0.773, 0.9501], ["Nd", 0.5361, 0.7237, 0.7128], ["O", 0.6402, 0.8784, 0.9255], ["Al", 0.226, 0.806, 0.7778], ["Nd", 0.9999, 0.972, 0.9513], ["O", 0.9695, 0.2048, 0.5346], ["O", 0.6543, 0.4467, 0.5317], ["O", 0.8091, 0.3012, 0.8782], ["Nd", 0.9685, 0.7927, 0.7738], ["Nd", 0.5352, 0.8171, 0.5405], ["O", 0.5731, 0.2546, 0.831], ["Nd", 0.1367, 0.0922, 0.7546], ["O", 0.2653, 0.4546, 0.8495], ["O", 0.87, 0.8817, 0.6087], ["O", 0.8372, 0.9284, 0.9743], ["Al", 0.5813, 0.2236, 0.6322], ["N", 0.3212, 0.7195, 0.751], ["Nd", 0.8015, 0.609, 0.6916], ["Al", 0.9853, 0.3819, 0.6637], ["Nd", 0.7323, 0.5863, 0.7873], ["Nd", 0.2991, 0.6262, 0.694], ["O", 0.6375, 0.7761, 0.6614], ["O", 0.4453, 0.2466, 0.7248], ["O", 0.5419, 0.9405, 0.5856], ["O", 0.2666, 0.4341, 0.6907], ["O", 0.654, 0.5793, 0.7297], ["Al", 0.7584, 0.7564, 0.8499], ["O", 0.8364, 0.7921, 0.8898], ["O", 0.2223, 0.2613, 0.739], ["O", 0.7406, 0.119, 0.766], ["Al", 0.055, 0.5499, 0.7257], ["N", 0.3357, 0.1542, 0.7958], ["O", 0.1097, 0.6341, 0.6922], ["O", 0.8145, 0.7957, 0.7309], ["Al", 0.2882, 0.8129, 0.5216], ["O", 0.6927, 0.0135, 0.6322], ["O", 0.2221, 0.3757, 0.5596], ["N", 0.9676, 0.1571, 0.7432], ["O", 0.2627, 0.9213, 0.5522], ["N", 0.7546, 0.0086, 0.55], ["Al", 0.8768, 0.0943, 0.7756], ["O", 0.584, 0.623, 0.9757], ["O", 0.1153, 0.1148, 0.8415], ["O", 0.4743, 0.2845, 0.9551], ["Nd", 0.3018, 0.2459, 0.934], ["Nd", 0.0257, 0.3731, 0.555], ["O", 0.3141, 0.9976, 0.6438], ["O", 0.0545, 0.413, 0.7077], ["Nd", 0.2809, 0.0514, 0.5096], ["Nd", 0.7393, 0.0004, 0.4869], ["O", 0.8596, 0.7029, 0.8192], ["O", 0.1443, 0.6361, 0.9819], ["N", 0.1205, 0.0726, 0.6842], ["Nd", 0.6971, 0.9159, 0.7673], ["N", 0.2443, 0.6025, 0.6073], ["Nd", 0.7982, 0.6957, 0.5894], ["Nd", 0.7886, 0.2137, 0.547], ["O", 0.5206, 0.5001, 0.8839], ["Nd", 0.7408, 0.2718, 0.8157], ["Al", 0.2616, 0.2428, 0.5667], ["O", 0.6928, 0.405, 0.9485], ["Nd", 0.1716, 0.9535, 0.8542], ["O", 0.952, 0.248, 0.6693]]}, "definitions": "The barrier for holes is the channel's valence edge less the insulator's, and that for electrons is the insulator's conduction edge less the channel's. By our own rule, the glass's valence edge passes over one filled level for every 20 anions, which in oxides usually puts it 0.2 to 0.7 eV under the highest, and with nitrogen can put it further. Its conduction edge passes over up to as many empty levels that are spread over fewer than ten atoms.", "notes_on_the_results": {"caveats": ["The channel has next to no gap in this calculation, and any that the real one has would lower the barrier for electrons."]}, "run_times": ["r²SCAN and HSE06 on the channel's crystal in our DFT code (8 atoms): 296 s on 16 vCPUs (Intel Xeon).", "melt, quench and vibrations of the glass with PET-MAD, 6 runs (104 atoms): 889 to 1,628 s each on 4 vCPUs (Intel Xeon).", "r²SCAN relaxation of the glass in our DFT code, 6 runs (104 atoms): 188 to 490 s each on 16 vCPUs (AMD EPYC).", "levels of the glass in our DFT code, once with HSE06 and twice with dielectric-dependent PBE0, 6 runs (104 atoms): 251 to 477 s each on 16 vCPUs (AMD EPYC).", "melt and quench of the insulator on the channel with PET-MAD, 10 runs (264 atoms): 1,283 to 1,765 s each on 16 vCPUs (AMD EPYC).", "r²SCAN relaxation of the stack in our DFT code, 10 runs (264 atoms): 580 to 1,126 s each on 16 vCPUs (AMD EPYC, Intel Xeon)."]}